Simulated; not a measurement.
{"formula": "Y2Ru2Al", "space_group": "Cmce", "property": "relaxed structure and formation energy", "method": {"name": "r²SCAN", "program": "dft", "known_error": "On alloys and other crystals with few anions or none in our tests, it missed measured formation enthalpies by 0.05 eV per atom and volumes by 1.5% on average. Its competing phases and elements may have used any of our builds. Put on one zero, their energies agreed within 0.13 meV per atom in nine of ten, but about one magnetic run in fifty ended in another state."}, "notes": ["A learned potential took the relaxation's first steps, and DFT finished it. No distortion of lower symmetry was looked for, except any that an order of spins or orbitals brings, so the crystal may be unstable against one.", "The hull is built from a list of measured and predicted phases of these elements, in the same method. Most of those were relaxed by a learned potential and then loosely by DFT, which in a few left the potential's cell as it was.", "In our tests the cohesive energies of 22 transition metals missed by 0.4 eV per atom on average, and a compound carries its elements' errors in proportion.", "The states at the Fermi level are averaged over about 0.1 eV.", "The formation energy is relative to hcp Y (ferromagnetic in r²SCAN, unlike the real metal; the moments lower that metal by about 40 meV per Y atom), hcp Ru and fcc Al."], "structure": {"cell": {"a": 5.968, "b": 9.579, "c": 6.998}, "sites": [["Y", "8f", 0, 0.1608, 0.4081], ["Ru", "8e", 0.25, 0.4024, 0.25], ["Al", "4a", 0, 0, 0]], "relaxed_in": "r²SCAN", "before_relaxation": {"source": "a guess, made by putting other elements into another crystal's structure, and relaxing or resizing it with learned potentials", "space_group": "Cmce", "cell": {"a": 6.092, "b": 9.468, "c": 6.966}, "sites": [["Y", "8f", 0, 0.1648, 0.4057], ["Ru", "8e", 0.25, 0.4085, 0.25], ["Al", "4a", 0, 0, 0]]}}, "values": {"formation_energy_eV_per_atom": -0.488, "energy_above_hull_meV_per_atom": 18, "cohesive_energy_eV_per_atom": 5.37, "band_gap_eV": 0.0, "states_at_fermi_level_per_eV_per_atom": 0.64, "unenhanced_sommerfeld_coefficient_mJ_per_K2_per_mol_of_atoms": 1.51, "density_g_per_cm3": 6.76, "volume_Å3_per_atom": 20.0, "magnetic_order": "none", "dimensions_of_bonding": 3, "is_polar": false, "nearest_neighbours_Å": {"Ru–Al": 2.48, "Y–Ru": 2.88}, "neighbours": {"Y": "6 Ru (2 at 2.88, 2 at 2.97 and 2 at 3.09 Å), 4 Al (1 at 3.24, 1 at 3.31 and 2 at 3.42 Å) and 5 Y (1 at 3.34, 2 at 3.67 and 2 at 3.71 Å)", "Ru": "2 Al at 2.48 Å (136° apart), 6 Y (2 at 2.88, 2 at 2.97 and 2 at 3.09 Å) and 2 Ru at 2.98 Å", "Al": "4 Ru at 2.48 Å and 8 Y (2 at 3.24, 2 at 3.31 and 4 at 3.42 Å) [distorted icosahedron]"}, "lowest_mixture_of_other_formulas": [{"formula": "Y3Ru3Al", "space_group": "Cmcm", "share_of_atoms": 0.778, "formation_energy_eV_per_atom": -0.451, "structure_is_from": "Alexandria"}, {"formula": "Y6Ru5Al7", "space_group": "P6_3/mcm", "share_of_atoms": 0.2, "formation_energy_eV_per_atom": -0.647, "structure_is_by_analogy": true}, {"formula": "RuAl", "space_group": "Pm-3m", "share_of_atoms": 0.022, "formation_energy_eV_per_atom": -0.712, "structure_is_from": "the Materials Project"}], "energy_above_that_mixture_meV_per_atom": 8}, "notes_on_the_results": {"notes": ["The crystal lies 18 meV per atom above another structure of this formula, one from OQMD in space group Immm. That structure has a formation energy of −0.506 eV per atom and 20.0 Å³ per atom, and is listed with 5 atoms in its primitive cell. On its own mesh of k-points, that structure's gap is zero in r²SCAN.", "The relaxed crystal is itself among the listed phases, one built by analogy with a form of Ce₂Ru₂Al.", "No lower state came from starting with parallel or opposed spins."]}, "run_times": {"relaxation_and_ground_state": ["The learned potential PET-MAD, first guess at the structure, which DFT may not use (10 atoms): 16 s on 4 vCPUs (AMD EPYC).", "r²SCAN single point, 8 runs (10 atoms): from 14 s to 53 s (both of those: 180 k-points, spin-polarised, light settings) on 4 vCPUs, summing to 4.4 min.", "r²SCAN single point, 3 runs (spin-polarised, light settings): from 17 s (10 atoms, 180 k-points) to 23 s (20 atoms, 90 k-points) on 16 vCPUs (Intel Xeon), summing to 58 s.", "r²SCAN relaxation (10 atoms, 192 k-points, 6 steps): 16 s on 16 vCPUs (Intel Xeon).", "r²SCAN single point with band energies (10 atoms, 240 k-points, bands at 210 k-points): 18 s on 16 vCPUs (Intel Xeon).", "Together these used 43 vCPU-minutes."]}}